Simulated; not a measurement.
{"formula": "Ba3Rh3In", "space_group": "Cmcm", "property": "optical response and colour of a metal", "method": {"name": "r²SCAN", "program": "dft", "known_error": "In our tests on 21 metals, its reflectance near 633 nm missed the measured one by 4 percentage points in the median, but by 19 to 28 in copper, TiN and AuAl₂, and in an earlier test by 38 in VN."}, "notes": ["The spectrum is that of independent particles, without local fields or spin–orbit coupling. The free electrons' damping isn't calculated, but taken as 0.1 eV. The transitions between bands are smeared by 0.1 eV, and their lifetimes, which would smooth peaks and dips, are left out.", "A reflectance is a flat surface's at normal incidence, and the colour is that of its mirror reflection in daylight. They and ε are means over polarisations. The film is free-standing and has that mean ε, and the sunlight is AM1.5G. The sphere is far smaller than the wavelength, and a value for a range is a mean over photon energy. The dip is the lowest clear local minimum from 390 to 750 nm, and its place is only rough.", "The lowest plasmon is taken as the first energy at which ε₁ rises through zero with an ε₂ under 2, or under 5 if that zero is sharp. The strongest peak of energy loss can lie far higher. Over 8 eV ε₁ often grazes zero, so the plasmon can be many eV wide, and another zero could have counted. Its energy hasn't been tested against measurement."], "structure": {"cell": {"a": 4.526, "b": 11.669, "c": 14.557}, "sites": [["Ba", "4c", 0, -0.0022, 0.25], ["Ba", "8f", 0, 0.2824, 0.6093], ["Rh", "4c", 0, 0.3205, 0.25], ["Rh", "8f", 0, 0.4313, 0.0881], ["In", "4a", 0, 0, 0]], "relaxed_in": "r²SCAN", "starting_structure": "a calculated one from the Alexandria database"}, "values": {"unscreened_plasma_energy_of_free_electrons_eV": 2.44, "least_unscreened_plasma_energy_over_polarisations_eV": 1.94, "polarisation_of_plasmon_and_onset": "along a", "lowest_plasmon_eV": 9.75, "interband_onset_eV": null, "reflectance_percent": {"450 nm": 51, "550 nm": 49, "633 nm": 50, "650 nm": 51}, "permittivity_at_633_nm": {"ε1": 2.1, "ε2": 18}, "dip_in_reflectance": {"wavelength_nm": 520, "reflectance_percent": 49}, "interband_ε2": {"0.5 eV": 30, "0.75 eV": 28, "1 eV": 24, "1.25 eV": 20, "1.5 eV": 22, "2 eV": 18, "3 eV": 13, "5 eV": 3.4}, "colour_CIELAB": {"L*": 76, "a*": 1, "b*": -1, "C*": 2}, "sunlight_absorbed_by_an_opaque_piece_percent": 48, "daylight_through_a_10_nm_film_percent": 27, "width_of_hyperbolic_range_eV": 0.0, "absorption_of_a_small_sphere_in_water_um2_per_um3": {"400 to 700 nm": 16, "700 to 1350 nm": 5.5}, "mean_interband_ε2_from_800_to_2500_nm": 24}, "ground_state": {"method": "r²SCAN", "program": "dft", "energy_above_hull_meV_per_atom": 7, "magnetic_order": "none"}, "notes_on_the_results": {"notes": ["The free electrons' plasma energy is 2.44 eV (3.1 along a, 1.9 along b and 2.1 along c). The plasmon is given for light polarised along a, where the crystal conducts best. That polarisation's ε₁ first rises through zero at 1.12 eV, but with an ε₂ of 20 that is too damped to count as a plasmon. The lowest zero that is sharp, or has little loss, is the plasmon at 9.75 eV.", "Up to 8 eV, the mean ε₂ of the transitions between bands has a local peak of 3.7 at 6.4 eV. For light polarised along a, the ε₂ of the transitions between bands is already over 1 at 0.3 eV, the lowest energy that is looked at, so no onset is given. A clear window, in which it stays under 1 just above the plasmon, is looked for only where the plasmon lies under 5 eV.", "At 633 nm, depending on the polarisation, it reflects 53% along a, 49% along b and 49% along c, a contrast of 3 points by the unrounded values.", "The absorption of a small sphere of it in water has no strong, clear peak between 0.5 and 5 eV, but rises to 123 μm² per μm³ by 5 eV. The sphere's plasmon needs ε₁ near −3.5 and a small ε₂.", "From 2.03 eV to 3.23 eV, ε₁ is negative for one polarisation and positive for another, and that is the widest of several such stretches. But to count as hyperbolic it has to be larger in size than ε₂ in both, and no such range is 0.05 eV wide. Within that stretch it comes nearest at 2.72 eV, where ε is 0.23 + 15i along a, 2.1 + 14i along b and −6.1 + 14i along c."]}, "run_times": {"this_property": ["r²SCAN single point with independent-particle optics (14 atoms, 160 k-points, 40-point k-mesh for the optics, 260 bands, k·p interpolation between the k-points): 5.0 min on 4 vCPUs (AMD EPYC)."]}}